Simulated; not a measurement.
{"formula": "Sc3Zn3Ga2", "space_group": "Cmcm", "property": "electric field gradients and quadrupole couplings", "method": {"name": "r²SCAN", "program": "dft", "known_error": "In our tests on 74 crystals, 83 quadrupole couplings of various elements lay typically 10% from the measured ones, and within 25% four times in five, though small ones can be far off."}, "notes": ["The gradients are for atoms at rest. Vzz is the tensor's principal value of largest size. A coupling is the size of eQVzz/h, for the isotope's tabulated quadrupole moment Q (Stone, IAEA, INDC(NDS)-0833, 2021). A site's number counts its element's sites in the structure's order."], "caution": "Some of these results are doubtful; see the notes after them.", "structure": {"cell": {"a": 4.158, "b": 10.018, "c": 13.801}, "sites": [["Sc", "4c", 0, 0.1412, 0.25], ["Sc", "8f", 0, 0.4139, 0.1114], ["Zn", "4c", 0, 0.8588, 0.25], ["Zn", "8f", 0, 0.1143, 0.036], ["Ga", "8f", 0, 0.2951, 0.6068]], "relaxed_in": "r²SCAN", "starting_structure": "a calculated one from the Alexandria database"}, "values": {"sites": {"Sc1": {"Vzz_1e21_V_per_m2": 1.34, "asymmetry": 0.2, "isotope": "45Sc", "quadrupole_coupling_size_MHz": 7.15, "highest_NQR_line_MHz": 1.53}, "Sc2": {"Vzz_1e21_V_per_m2": 1.38, "asymmetry": 0.95, "isotope": "45Sc", "quadrupole_coupling_size_MHz": 7.33, "highest_NQR_line_MHz": 1.42}, "Zn1": {"Vzz_1e21_V_per_m2": 2.66, "asymmetry": 0.38, "isotope": "67Zn", "quadrupole_coupling_size_MHz": 7.83, "highest_NQR_line_MHz": 2.29}, "Zn2": {"Vzz_1e21_V_per_m2": 2.81, "asymmetry": 0.26, "isotope": "67Zn", "quadrupole_coupling_size_MHz": 8.29, "highest_NQR_line_MHz": 2.45}, "Ga": {"Vzz_1e21_V_per_m2": 4.36, "asymmetry": 0.11, "Vzz_axis": "at 73° to its shortest bond (to Zn)", "isotope": "69Ga", "quadrupole_coupling_size_MHz": 18.0, "highest_NQR_line_MHz": 9.04}}}, "ground_state": {"method": "r²SCAN", "program": "dft", "energy_above_hull_meV_per_atom": 65, "magnetic_order": "none"}, "notes_on_the_results": {"notes": ["Among the atoms of Ga, Vzz lies along 2 different directions.", "By Löwdin's projections, Ga's p orbital along the axis of Vzz holds 1.04 electrons, and the two across it 1.15 each on average. These counts move charge from anions to cations, so they compare only between sites with like neighbours, and to about 0.03 electron. In our tests an imbalance of under 0.2 electron followed the gradient poorly.", "At Sc1, Sc2, Zn1 and Zn2, a coarser mesh of k-points may change the gradient by up to a quarter, or by 0.04 × 10²¹ V/m² where it is small.", "Where the asymmetry is near 1, Vzz's sign and axis say little."]}, "run_times": {"this_property": ["r²SCAN single point with electric field gradients, 2 runs (16 atoms): 9 s (300 k-points) and 24 s (768 k-points) on 16 vCPUs (AMD EPYC).", "r²SCAN single point (16 atoms, 300 k-points): 21 s on 16 vCPUs (AMD EPYC).", "Together these used 14 vCPU-minutes."]}}